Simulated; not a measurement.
{"formula": "Sm3GaO6", "space_group": "Cmc2_1", "property": "electronic permittivity and Born charges", "method": {"name": "HSE06 perturbation theory, with the ions held, on the structure from r²SCAN", "program": "our DFT code", "known_error": "In our tests of HSE06 on 19 crystals without moments, the electronic permittivity was typically 2% from the measured one, and at worst 35% too low, but no tested crystal had 4f in the core."}, "notes": ["The indices and the reflectance, at normal incidence, hold well below the gap and above the vibrations, and the polarisability is by Clausius and Mossotti's relation. A single permittivity is a mean over directions, and the single index and the reflectance follow from the mean electronic permittivity. The principal indices are listed lowest first, and the birefringence is their spread.", "Tensors have x along a and y in the plane of a and b, and a Born tensor is that of the atom at its site's listed position, with a row for each direction of the field. An element's sites are numbered in the structure's order.", "The structure's stability wasn't tested in HSE06.", "The remaining notes are on the crystal's structure and ground state.", "Sm is calculated as trivalent, with its 4f electrons held in the core, so their moment and levels are left out. Its PAW file is pslibrary's, regenerated with an added f projector that was set by agreement with VASP.", "Sm's empty 4f level may really lie below the conduction band, and narrow the gap.", "The gap in r²SCAN is usually too narrow, unless a real 4f level lies inside it."], "caution": "Some of these results are doubtful; see the notes after them.", "structure": {"cell": {"a": 9.072, "b": 11.37, "c": 5.527}, "sites": [["Sm", "4a", 0, 0.1034, 0], ["Sm", "8b", 0.1928, 0.3942, 0.0454], ["Ga", "4a", 0, 0.3077, 0.5782], ["O", "4a", 0, 0.2845, 0.2488], ["O", "4a", 0, 0.4591, 0.7121], ["O", "8b", 0.1554, 0.2386, 0.7489], ["O", "8b", 0.1597, 0.0142, 0.2742]], "relaxed_in": "r²SCAN", "starting_structure": "a measured one from the Crystallography Open Database"}, "values": {"electronic_permittivity": 3.76, "refractive_index": 1.94, "principal_refractive_indices": [1.926, 1.931, 1.957], "birefringence": 0.031, "reflectance_below_the_gap": 0.102, "electronic_polarisability_Å3_per_formula_unit": 16.3, "electronic_permittivity_tensor": [[3.73, 0, 0], [0, 3.71, 0], [0, 0, 3.83]], "born_charges_e": [{"site": "Sm1", "mean": 3.78, "tensor": [[3.7, 0, 0], [0, 3.73, -0.17], [0, -0.12, 3.9]]}, {"site": "Sm2", "mean": 3.86, "tensor": [[3.95, 0.33, 0.2], [0.24, 3.83, -0.03], [0.13, -0.06, 3.8]]}, {"site": "Ga", "mean": 2.67, "tensor": [[2.44, 0, 0], [0, 2.59, -0.1], [0, 0, 2.99]]}, {"site": "O1", "mean": -2.33, "tensor": [[-2.05, 0, 0], [0, -2.2, 0], [0, -0.05, -2.73]]}, {"site": "O2", "mean": -2.24, "tensor": [[-2.23, 0, 0], [0, -2.47, 0.16], [0, 0.21, -2.02]]}, {"site": "O3", "mean": -2.29, "tensor": [[-2.26, 0.27, 0.06], [0.33, -2.47, -0.25], [0.18, -0.25, -2.15]]}, {"site": "O4", "mean": -2.51, "tensor": [[-2.62, -0.08, -0.2], [-0.04, -2.19, -0.15], [-0.12, -0.12, -2.72]]}]}, "ground_state": {"method": "r²SCAN", "program": "our DFT code", "energy_above_hull_meV_per_atom": 0, "magnetic_order_without_4f_moments": "none"}, "notes_on_the_results": {"notes": ["The field's k-mesh was a little too coarse. So HSE06's response is corrected by two thirds of the change that r²SCAN shows from that mesh to a converged one, since HSE06's electronic permittivity changed by about that share in our tests. Uncorrected, the mean electronic permittivity is 3.71."]}, "run_times": {"this_property": ["Our DFT code, HSE06 single point (20 atoms, 8 k-points): 43 s on 16 vCPUs (AMD EPYC).", "Our DFT code, HSE06 DFPT permittivity and Born charges with their ground state (20 atoms, 8 k-points): 7.2 min on 16 vCPUs (AMD EPYC).", "Our DFT code, r²SCAN DFPT permittivity and Born charges with their ground state, 2 runs (20 atoms): 2.1 min (8 k-points) and 12 min (36 k-points, 96-point k-mesh for the field's response in a reduced basis) on 4 vCPUs.", "Together these used 3.1 vCPU-hours."]}}